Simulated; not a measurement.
{"formula": "Ge3N4", "space_group": "P31c", "property": "surface energy and band edges", "of": {"face": "(1 0 -1 0)", "terminations": ["2 Ge, with N at 0.28 Å beneath it as cut", "Ge, with Ge at 0.61 Å and 2 N at 1.07 Å beneath it as cut"]}, "method": {"name": "r²SCAN on a slab, with HSE06 for the band edges that are marked so", "program": "dft", "known_error": "In our tests on ten faces, ionisation energies were on average 0.4 eV off in HSE06 and 0.8 in r²SCAN, and up to 1.1 and 1.7 too low (MgO), and seven faces' affinities 0.3 and 0.4 eV off on average, and up to 0.9 and 1.2; the surface energy is untested."}, "notes": ["The band edges given are the crystal's own.", "Broken Ge–N bonds may be left dangling, and a face that rebonds can have a far lower energy and other band edges.", "The surface stress is rough: in our test on one face of a metal, it went from 0.8 to 1.9 N/m with the mesh and the thickness.", "The cut breaks 10.2 Ge–N (1.83 to 1.84 Å) bonds per nm², for the two new faces together.", "The slab's two sides differ, so its energy and stress are their means, and any pair of numbers is in the order of the terminations.", "The slab is bare and stoichiometric. A learned potential (PET-OMat) chose its cut and starting positions, from which r²SCAN relaxed it, with its middle held. A reconstruction may have been missed.", "The remaining notes are on the crystal's structure and ground state.", "The gap in r²SCAN is typically 20 to 30% too narrow, by our tests."], "caution": "Some of these results are doubtful; see the notes after them.", "values": {"mean_surface_energy_J_per_m2": 2.07, "ionisation_energy_eV": [6.56, 6.11], "electron_affinity_eV": [3.79, 3.33], "ionisation_energy_hse06_eV": [7.13, 6.6], "electron_affinity_hse06_eV": [3.34, 2.8], "work_function_eV": [6.15, 5.7], "mean_tensile_surface_stress_averaged_over_directions_N_per_m": -1.1, "outer_atoms_move_out_from_slab_middle_A": [{"Ge": -0.55}, {"Ge": -0.41}]}, "structure": {"cell": {"a": 8.215, "c": 5.94}, "sites": [["Ge", "6c", 0.0823, 0.5115, 0], ["Ge", "6c", 0.0859, 0.8326, 0.2963], ["N", "2a", 0, 0, 0.2972], ["N", "2b", "1/3", "2/3", 0.9391], ["N", "6c", 0.0032, 0.6835, 0.0428], ["N", "6c", 0.0447, 0.3884, 0.2722]], "relaxed_in": "r²SCAN", "starting_structure": "a calculated one from the Materials Project", "slab": {"atoms": 84, "thickness_A": 21.3, "surface_cell": {"a": 5.94, "b": 8.21, "gamma": 90.0}}}, "ground_state": {"method": "r²SCAN", "program": "dft", "energy_above_hull_meV_per_atom": 0, "magnetic_order": "none"}, "notes_on_the_results": {"notes": ["Relaxing forms new Ge–N bonds of 1.91 Å in place of severed ones.", "It moves Ge atoms by up to 1.3 Å, so the values are of a face that has rearranged, and may no longer end as it was cut.", "The slab has no gap, because its faces have states of their own or charge passes between them. Moments or a larger reconstruction could open a gap and lower the energy.", "HSE06 was run on a mesh that is coarse for a slab with no gap, so its band edges are less sure."]}, "run_times": {"this_property": ["The learned potential PET-OMat, first guess at the structure, which DFT may not use (28 atoms): 7 s on 4 vCPUs (AMD EPYC).", "The learned potential PET-OMat, screening and relaxations of candidate slabs, 5 runs: from 1.9 min (at most 128 atoms, 1 face) to 5.9 min (at most 200 atoms, 4 faces) on 16 vCPUs, summing to 20 min.", "r²SCAN single point, 23 runs: from 20 s (84 atoms, 9 k-points, cell with vacuum) to 15 min (140 atoms, 40 k-points, cell with vacuum) on 16 vCPUs, summing to 79 min.", "r²SCAN single point, 6 runs: from 15 s (56 atoms, 4 k-points, cell with vacuum) to 62 s (28 atoms, 90 k-points) on 4 vCPUs (AMD EPYC), summing to 3.2 min.", "r²SCAN relaxation in a fixed cell, 10 runs (cell with vacuum): from 16 s (56 atoms, 4 k-points, 6 steps) to 7.2 min (140 atoms, 21 k-points, 5 steps) on 16 vCPUs, summing to 23 min.", "HSE06 single point with band energies (28 atoms, 36 k-points, bands at 1 k-point): 52 s on 16 vCPUs (AMD EPYC).", "r²SCAN single point with band energies, 2 runs (28 atoms, bands at 1 k-point): 17 s (24 k-points) and 19 s (36 k-points) on 4 vCPUs (AMD EPYC).", "r²SCAN single point with band energies, 2 runs (cell with vacuum): 54 s (84 atoms, 9 k-points, bands at 8 k-points) and 3.4 min (140 atoms, 10 k-points, bands at 18 k-points) on 16 vCPUs.", "HSE06 single point, 2 runs (56 atoms, cell with vacuum): 4.5 min (4 k-points) and 42 min (12 k-points) on 16 vCPUs (AMD EPYC).", "HSE06 single point, 2 runs (84 atoms, cell with vacuum): 33 min (6 k-points) and 70 min (8 k-points) on 32 vCPUs (AMD EPYC).", "Together these used 101 vCPU-hours.", "These runs were for 5 cuts of its faces together."]}}